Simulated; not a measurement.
{"formula": "ZnTeF6", "space_group": "R-3", "property": "refractive index and optical absorption", "method": {"name": "r²SCAN by independent particles, moved to HSE06's gap, without excitons, local fields, phonons or spin–orbit coupling", "program": "dft", "known_error": "In our tests on 54 crystals with direct gaps over 1.2 eV, it missed the refractive index measured below the gap by 3% on average, while Abbe numbers were about a quarter too high, and absorption near the edge was often only half the measured."}, "notes": ["The onsets rest on HSE06's gap, which is too narrow in such halides, and leave out excitons, which lower a real edge and so take back part of that error. In our tests on five, that gap lay from 1.5 eV under the measured edge of absorption to 0.3 above it.", "Coordinates of k are in the reciprocal axes of the conventional cell.", "The remaining notes are on the crystal's structure and ground state.", "The gap of a halide in r²SCAN is typically 25 to 35% too narrow, by our tests.", "With spin–orbit coupling a gap in r²SCAN is usually too narrow, so it needn't be nearer the real one than the gap without."], "caution": "Some of these results are doubtful; see the notes after them.", "structure": {"cell": {"a": 5.262, "c": 14.37}, "sites": [["Zn", "3a", 0, 0, 0], ["Te", "3b", 0, 0, 0.5], ["F", "18f", 0.0064, 0.3725, 0.749]], "relaxed_in": "r²SCAN", "starting_structure": "a calculated one, made by putting other elements into a structure from the Materials Project or the Crystallography Open Database and relaxing it with the learned potential PET-OMat"}, "values": {"refractive_index_at_long_wavelengths": 1.7, "electronic_permittivity": 2.88, "refractive_index_at_589_nm": 1.73, "refractive_index_at_589_nm_by_polarisation": {"across c": 1.73, "along c": 1.74}, "birefringence_at_long_wavelengths": 0.01, "birefringence_at_589_nm": 0.01, "abbe_number": 27, "onset_of_direct_absorption_at_1_per_μm_eV": 5.38, "onset_above_band_gap_eV": 0.48, "onset_of_direct_absorption_at_10_per_μm_eV": 5.41, "direct_absorption_at_589_nm_per_μm": 0, "efficiency_of_an_ideal_solar_cell_0.5_μm_thick_by_direct_absorption_percent": 0.0}, "ground_state": {"method": "r²SCAN", "program": "dft", "energy_above_hull_meV_per_atom": 103, "magnetic_order": "none"}, "notes_on_the_results": {"notes": ["Every transition is moved up by 0.92 eV, which makes the least direct gap 5.38 eV, as in HSE06. The band gap in HSE06 is 4.90 eV, and without phonons nothing is absorbed between the two.", "The transition across r²SCAN's least direct gap, at the zone-boundary point k = (0, 0, 1.5), is allowed: its Kane energy 2|p|²/m is 2.29 eV, as a mean over polarisations (0.00 across c and 6.9 along c).", "The polarisations' onsets lie close together: their spread, from where one reaches 1 per μm to where all do, is 0.01 eV.", "Up to 12 eV, the mean ε₂, smoothed, has 5 peaks, of which the lowest in energy and the most prominent are 5.3 at 5.6 eV, 3.4 at 8.2 eV, 2.9 at 9.0 eV and 1.9 at 11.6 eV.", "Spin–orbit coupling, which is left out, narrows the least direct gap by 0.12 eV, and may move the onsets by as much."]}, "run_times": {"this_property": ["HSE06 single point with band energies (8 atoms, 4×4×4 k-mesh, bands at 1 k-point): 10 s on 16 vCPUs (AMD EPYC).", "r²SCAN single point with independent-particle optics, 2 runs (8 atoms, 162 k-points): 9 s (1 k-point for the optics, 15 empty bands) and 7.3 min (26 empty bands) on 4 vCPUs (AMD EPYC).", "Together these used 33 vCPU-minutes."]}}